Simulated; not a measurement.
{"formula": "Pd6Au2Ga", "space_group": "P4_2/mnm", "property": "orbital make-up of the electronic states", "method": {"name": "r²SCAN, with Löwdin's projections of the states", "program": "our DFT code", "known_error": "In our tests on 61 crystals, our DFT code and VASP agreed within 0.05 eV on a centre and 1 point on a share nine times in ten, but another choice of orbitals often changes a share by 10 to 60% of itself, and typically moves a centre by 0.1 eV, or by 0.3 for an early metal's d and 0.7 for a metal's p."}, "notes": ["Our DFT code projects the states on free atoms' orbitals, made orthogonal by Löwdin's method, and our own script averages over energy, so counts and shares are approximate.", "A shell's centre is the mean energy of the middle 80% of its filled states, over all its element's atoms, and its marks are the means around their 10% and 90% points. Its count includes its share of the bonds, so a formally empty shell has one too.", "Energies are from the Fermi level, and states are counted down to −12 eV, or −17 for Ga 4s and Ga 4p. A shell may have gaps between its marks, so its centre is a mean and needn't be a level. Weight in a distant band can pull a mark far out, and the centre too.", "Densities of states are of both spins, and are converged to about 5%, except beside narrow peaks and in dips. Those at the Fermi level are averaged over about 0.1 eV, so beside a steep edge they take in its tail.", "The rest of the states lies in shells that aren't named, such as most elements' outer s, or in no orbital, as between the atoms. Most metals' empty p shells aren't projected on, so their neighbours' counts and shares take in part of that weight.", "These states are calculated without spin–orbit coupling, which would split Au 5d."], "structure": {"cell": {"a": 8.21, "c": 4.124}, "sites": [["Pd", "4f", 0.3655, 0.3655, 0], ["Pd", "8i", 0.0228, 0.3299, 0], ["Au", "4g", 0.305, 0.695, 0], ["Ga", "2a", 0, 0, 0]], "relaxed_in": "r²SCAN", "starting_structure": "a calculated one from the Alexandria database"}, "values": {"filled_shells": {"Pd 4d": {"electrons_per_atom": 9.4, "centre_eV": -2.33, "lower_mark_eV": -4.8, "upper_mark_eV": -0.6}, "Au 5d": {"electrons_per_atom": 9.7, "centre_eV": -4.13, "lower_mark_eV": -5.4, "upper_mark_eV": -1.3}, "Ga 4s": {"electrons_per_atom": 1.2, "centre_eV": -6.99, "lower_mark_eV": -8.5, "upper_mark_eV": -2.0}, "Ga 4p": {"electrons_per_atom": 2.0, "centre_eV": -4.04, "lower_mark_eV": -6.1, "upper_mark_eV": -1.3}}, "states_at_the_fermi_level_per_eV_per_atom": 0.42, "mean_states_per_eV_per_atom_in_ranges_from_the_fermi_level": {"−1.5 to 0 eV": 1.58, "−0.3 to 0 eV": 0.96, "0 to 0.3 eV": 0.35, "0 to 1.5 eV": 0.31}, "shares_at_the_fermi_level_percent": {"Pd 4d": 71, "Au 5d": 10, "Ga 4p": 4, "Ga 4s": 3, "the rest": 12}, "states_at_the_fermi_level_per_eV_per_atom_of_its_element": {"Pd 4d": 0.44, "Au 5d": 0.19, "Ga 4s": 0.11, "Ga 4p": 0.14}}, "ground_state": {"method": "r²SCAN", "program": "our DFT code", "energy_above_hull_meV_per_atom": 36, "magnetic_order": "none"}, "notes_on_the_results": {"notes": ["Within 1.5 eV of the Fermi level the density of states, per eV and atom and averaged over about 0.1 eV, is highest (1.97) at −1.10 eV. Within 1.5 eV of the Fermi level it is lowest (0.27) at the upper end of that range."]}, "run_times": {"this_property": ["Our DFT code, r²SCAN single point with density of states (18 atoms, 225 k-points, 1,024-point k-mesh for the density of states): 37 s on 16 vCPUs (AMD EPYC)."]}}